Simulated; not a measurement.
{"material": "amorphous B₀.₉Al₀.₁O₁.₅ on Ge", "family": "amorphous insulators on silicon, germanium and other cubic channels", "design": {"channel": "Ge", "host": "B", "guest": "Al", "share": 0.1, "nitrogen": 0}, "what": "one cell of amorphous B₀.₉Al₀.₁O₁.₅", "formula": "Al5B47O78", "method": "Quenched from the melt with the learned potential PET-MAD, which also gave the vibrations, and relaxed with its cell in r²SCAN (our DFT code). The gap with vibrations is from one snapshot, so its difference from the gap at rest is noisy. A gap is at Γ. It passes over one filled level for every 20 anions, and up to as many empty ones that are spread over fewer than ten atoms. The optical permittivity is from r²SCAN in VASP.", "check_against_measurements": {"summary": "This method failed its check, against internal photoemission from one group on 12 channels and photoemission from seven groups on silicon. Between channels, a change in the insulator's conduction edge over the channel's valence edge was 0.68 eV off (root mean square), where 0.5 was allowed and predicting no change gives 0.70. A change of insulator was 0.69 eV off for electrons, against 0.64, and 0.87 for holes, against 0.92. Without silica, both were about twice as far off as predicting no change. Against internal photoemission, the conduction edges of insulators other than silica lay 0.5 eV too low on silicon, on average, and 0.5 eV too high on germanium. Barriers for holes were 0.7 eV too high on average, and Al₂O₃'s and HfO₂'s on silicon 0.9 to 2.3 eV too high. Nine of the alloy channels weren't compared, SiGe among them. The channel's gap, which the barrier for electrons subtracts, is unchecked, as are the density, the permittivity and the bonds.", "properties": {}}, "caveats": ["By our own rule, a cell is partly crystallised if its cations' strongest Bragg peak is over half a perfect crystal's. Glassy ones have 0.15 to 0.4 of it, and some lie between.", "The hybrid's gaps of these glasses can miss those of real films by about 2 eV either way. Silica's is 9.9 eV against a measured 8.9 (Afanas'ev and Stesmans, 2000)."], "quench_ps": 13.8, "partly_crystallised": false, "density_g_cm3": 1.678, "optical_permittivity_zz": 1.983, "gap_ev": {"r2scan": 5.966, "hse06": 7.068, "dielectric_dependent_pbe0": 10.371, "dielectric_dependent_pbe0_with_vibrations": 9.968}, "cations": {"Al": {"anions_around": 4.0, "median_bond_angstrom": 1.735}, "B": {"anions_around": 3.0, "median_bond_angstrom": 1.365}}, "largest_force_left_ev_angstrom": 0.031, "structure_from_learned_potential": {"lattice_angstrom": [[12.15, 0.0, 0.0], [0.0, 12.15, 0.0], [0.0, 0.0, 12.15]], "sites_fractional": [["O", 0.8717, 0.0495, 0.7136], ["O", 0.2266, 0.3971, 0.4941], ["O", 0.3693, 0.9748, 0.8875], ["O", 0.8869, 0.7563, 0.7193], ["B", 0.7123, 0.5035, 0.0612], ["O", 0.5301, 0.3896, 0.7252], ["O", 0.1722, 0.5215, 0.2434], ["O", 0.144, 0.0172, 0.9917], ["O", 0.6815, 0.7836, 0.0426], ["Al", 0.9495, 0.4038, 0.5644], ["B", 0.0753, 0.5228, 0.1854], ["B", 0.1423, 0.3431, 0.4372], ["B", 0.7372, 0.2134, 0.8292], ["B", 0.9683, 0.8101, 0.6698], ["B", 0.9542, 0.6405, 0.5518], ["B", 0.4775, 0.5803, 0.8966], ["O", 0.9649, 0.3393, 0.69], ["O", 0.8386, 0.2862, 0.2573], ["B", 0.3213, 0.4486, 0.4748], ["B", 0.9576, 0.9919, 0.7522], ["O", 0.0111, 0.8004, 0.0767], ["O", 0.7002, 0.9792, 0.6459], ["O", 0.705, 0.3348, 0.6528], ["O", 0.6357, 0.1885, 0.0759], ["B", 0.0653, 0.8005, 0.4879], ["B", 0.77, 0.7812, 0.107], ["O", 0.9648, 0.078, 0.4326], ["O", 0.7905, 0.1333, 0.37], ["O", 0.9858, 0.9936, 0.1059], ["O", 0.1755, 0.2735, 0.3528], ["O", 0.1404, 0.2811, 0.7602], ["Al", 0.4002, 0.3916, 0.6722], ["O", 0.8718, 0.6779, 0.4877], ["O", 0.2507, 0.6969, 0.2793], ["B", 0.2148, 0.2432, 0.6858], ["B", 0.2657, 0.2827, 0.2884], ["O", 0.3177, 0.0143, 0.2127], ["B", 0.8106, 0.5933, 0.2143], ["O", 0.5207, 0.5632, 0.4699], ["O", 0.6655, 0.3009, 0.8355], ["Al", 0.2662, 0.9138, 0.9574], ["B", 0.9013, 0.2863, 0.9306], ["O", 0.0058, 0.0134, 0.8513], ["O", 0.445, 0.3935, 0.1353], ["O", 0.4528, 0.5079, 0.9794], ["O", 0.7924, 0.1108, 0.1792], ["B", 0.9448, 0.8897, 0.0998], ["O", 0.7556, 0.6721, 0.8209], ["B", 0.3794, 0.4372, 0.2132], ["O", 0.5067, 0.0947, 0.9482], ["O", 0.6153, 0.4585, 0.0849], ["O", 0.3933, 0.6271, 0.8404], ["B", 0.0897, 0.0329, 0.0921], ["O", 0.6666, 0.8434, 0.5152], ["B", 0.4769, 0.9894, 0.9043], ["O", 0.0175, 0.8938, 0.4574], ["O", 0.2999, 0.8648, 0.0856], ["B", 0.0315, 0.3097, 0.7721], ["O", 0.6991, 0.1222, 0.7713], ["O", 0.843, 0.579, 0.3201], ["B", 0.4201, 0.6153, 0.4715], ["B", 0.2621, 0.59, 0.2468], ["O", 0.0488, 0.6158, 0.1223], ["O", 0.0218, 0.7455, 0.585], ["O", 0.3316, 0.069, 0.5212], ["O", 0.0105, 0.4361, 0.189], ["O", 0.7457, 0.5563, 0.971], ["B", 0.7201, 0.1145, 0.0999], ["B", 0.2222, 0.0909, 0.5382], ["O", 0.3266, 0.5572, 0.4462], ["O", 0.7103, 0.7029, 0.383], ["B", 0.6516, 0.7934, 0.4154], ["B", 0.1535, 0.7327, 0.3223], ["O", 0.6899, 0.0309, 0.0176], ["O", 0.0657, 0.7581, 0.2578], ["O", 0.1401, 0.0885, 0.1729], ["B", 0.7239, 0.9344, 0.5462], ["B", 0.8082, 0.7683, 0.8022], ["O", 0.8344, 0.2079, 0.8803], ["B", 0.5264, 0.4526, 0.4898], ["B", 0.5976, 0.1095, 0.0037], ["B", 0.8074, 0.6518, 0.4], ["O", 0.8149, 0.407, 0.512], ["O", 0.5821, 0.6101, 0.869], ["O", 0.5774, 0.8281, 0.3399], ["O", 0.362, 0.5495, 0.2157], ["B", 0.8094, 0.1829, 0.2701], ["O", 0.8057, 0.975, 0.4811], ["O", 0.0384, 0.352, 0.4655], ["O", 0.7916, 0.4976, 0.1506], ["B", 0.5051, 0.455, 0.0618], ["B", 0.3706, 0.9648, 0.5005], ["O", 0.9869, 0.5452, 0.585], ["B", 0.364, 0.6237, 0.7307], ["B", 0.0443, 0.723, 0.1509], ["O", 0.3188, 0.28, 0.6866], ["O", 0.9975, 0.3134, 0.8814], ["O", 0.1438, 0.7435, 0.4346], ["B", 0.6286, 0.3418, 0.7359], ["O", 0.3406, 0.8846, 0.5747], ["B", 0.3441, 0.91, 0.177], ["O", 0.4231, 0.3994, 0.5145], ["O", 0.7884, 0.8644, 0.8537], ["O", 0.157, 0.8782, 0.8674], ["O", 0.0057, 0.9119, 0.6854], ["O", 0.3425, 0.724, 0.681], ["O", 0.4235, 0.8571, 0.2363], ["O", 0.4153, 0.7236, 0.4966], ["O", 0.802, 0.6936, 0.1697], ["B", 0.0447, 0.0043, 0.4567], ["Al", 0.8882, 0.3745, 0.1591], ["Al", 0.6818, 0.893, 0.9481], ["O", 0.8712, 0.3244, 0.0297], ["B", 0.4767, 0.8778, 0.3332], ["O", 0.3334, 0.3743, 0.2952], ["O", 0.1794, 0.1622, 0.612], ["O", 0.6198, 0.3966, 0.4883], ["O", 0.1515, 0.0295, 0.4734], ["O", 0.2934, 0.202, 0.2168], ["O", 0.8346, 0.8759, 0.1111], ["O", 0.5549, 0.913, 0.8901], ["O", 0.438, 0.9465, 0.4133], ["B", 0.6908, 0.6136, 0.8898], ["B", 0.0956, 0.9643, 0.8957], ["O", 0.3539, 0.5273, 0.6777], ["B", 0.365, 0.7752, 0.5845], ["B", 0.2497, 0.1008, 0.1998], ["B", 0.8526, 0.0623, 0.429], ["B", 0.7161, 0.3809, 0.5501], ["B", 0.7588, 0.0497, 0.7114]]}, "structure_after_r2scan": {"lattice_angstrom": [[12.262, 0.253, 0.141], [0.253, 12.402, -0.415], [0.141, -0.415, 12.325]], "sites_fractional": [["O", 0.9025, 0.031, 0.7861], ["O", 0.2232, 0.4086, 0.476], ["O", 0.374, 0.981, 0.9144], ["O", 0.8585, 0.7314, 0.7187], ["B", 0.7101, 0.5275, 0.0445], ["O", 0.5165, 0.3643, 0.7096], ["O", 0.1694, 0.5129, 0.2148], ["O", 0.1652, 0.9669, 0.0266], ["O", 0.6906, 0.8252, 0.067], ["Al", 0.9421, 0.4, 0.5352], ["B", 0.0728, 0.5241, 0.162], ["B", 0.1505, 0.3413, 0.4216], ["B", 0.7528, 0.2217, 0.7951], ["B", 0.9419, 0.7841, 0.6786], ["B", 0.9118, 0.6363, 0.5331], ["B", 0.4656, 0.5577, 0.8979], ["O", 0.9586, 0.3596, 0.6649], ["O", 0.8307, 0.3145, 0.2211], ["B", 0.3219, 0.4486, 0.4674], ["B", 0.9695, 0.9454, 0.8036], ["O", 0.016, 0.8022, 0.0847], ["O", 0.8239, 0.9791, 0.6185], ["O", 0.7045, 0.3569, 0.6493], ["O", 0.641, 0.2083, 0.0615], ["B", 0.0324, 0.7935, 0.4906], ["B", 0.7797, 0.8134, 0.125], ["O", 0.9754, 0.0783, 0.445], ["O", 0.8575, 0.1715, 0.3354], ["O", 0.0158, 0.9866, 0.1547], ["O", 0.1959, 0.2662, 0.3425], ["O", 0.1312, 0.3244, 0.7455], ["Al", 0.3909, 0.3802, 0.6577], ["O", 0.8189, 0.6765, 0.4917], ["O", 0.2334, 0.6811, 0.2873], ["B", 0.1981, 0.2585, 0.6788], ["B", 0.2859, 0.2728, 0.2783], ["O", 0.3715, 0.0015, 0.1886], ["B", 0.7934, 0.6218, 0.2084], ["O", 0.526, 0.5413, 0.4795], ["O", 0.657, 0.2832, 0.8095], ["Al", 0.2978, 0.8886, 0.9732], ["B", 0.8892, 0.3317, 0.9018], ["O", 0.02, 0.9466, 0.9015], ["O", 0.47, 0.3973, 0.1384], ["O", 0.4476, 0.5029, 0.9889], ["O", 0.8008, 0.1325, 0.1569], ["B", 0.9605, 0.896, 0.1263], ["O", 0.701, 0.6911, 0.8113], ["B", 0.3871, 0.4337, 0.2071], ["O", 0.5116, 0.1054, 0.9462], ["O", 0.6251, 0.4667, 0.0624], ["O", 0.3777, 0.5967, 0.847], ["B", 0.1211, 0.0061, 0.1275], ["O", 0.7097, 0.8827, 0.5053], ["B", 0.4809, 0.997, 0.9181], ["O", 0.9887, 0.8904, 0.4705], ["O", 0.35, 0.8334, 0.087], ["B", 0.0207, 0.3501, 0.7511], ["O", 0.7496, 0.1298, 0.7248], ["O", 0.7973, 0.5985, 0.3139], ["B", 0.4287, 0.6014, 0.4827], ["B", 0.2531, 0.5797, 0.2385], ["O", 0.0528, 0.6173, 0.106], ["O", 0.9794, 0.7362, 0.5742], ["O", 0.3033, 0.044, 0.5674], ["O", 0.0006, 0.4481, 0.1643], ["O", 0.7299, 0.592, 0.9637], ["B", 0.7261, 0.1361, 0.0833], ["B", 0.1959, 0.0753, 0.5765], ["O", 0.336, 0.5536, 0.4468], ["O", 0.6704, 0.7333, 0.3857], ["B", 0.6408, 0.8337, 0.4341], ["B", 0.1341, 0.7215, 0.3255], ["O", 0.6983, 0.0488, 0.0039], ["O", 0.0509, 0.7465, 0.2592], ["O", 0.1837, 0.0628, 0.1965], ["B", 0.7718, 0.9694, 0.5211], ["B", 0.7827, 0.7616, 0.8018], ["O", 0.8446, 0.2431, 0.8475], ["B", 0.5244, 0.4318, 0.4866], ["B", 0.6035, 0.1256, 0.9941], ["B", 0.7617, 0.6695, 0.3988], ["O", 0.8086, 0.3813, 0.4909], ["O", 0.568, 0.574, 0.8572], ["O", 0.544, 0.883, 0.4151], ["O", 0.3573, 0.5422, 0.2148], ["B", 0.8294, 0.2109, 0.2401], ["O", 0.7856, 0.0382, 0.4404], ["O", 0.0453, 0.3459, 0.4466], ["O", 0.7856, 0.532, 0.1333], ["B", 0.5146, 0.4568, 0.0602], ["B", 0.3371, 0.94, 0.5325], ["O", 0.9563, 0.5431, 0.544], ["B", 0.3614, 0.6058, 0.7371], ["B", 0.0422, 0.7196, 0.1482], ["O", 0.3037, 0.279, 0.6649], ["O", 0.9789, 0.3724, 0.8567], ["O", 0.1144, 0.7374, 0.4359], ["B", 0.6212, 0.3353, 0.7206], ["O", 0.3463, 0.8666, 0.6097], ["B", 0.3836, 0.8889, 0.1768], ["O", 0.4178, 0.3885, 0.5024], ["O", 0.7871, 0.8557, 0.8612], ["O", 0.1935, 0.8375, 0.8896], ["O", 0.997, 0.8653, 0.7228], ["O", 0.3535, 0.7091, 0.7024], ["O", 0.438, 0.841, 0.2581], ["O", 0.4255, 0.7069, 0.5192], ["O", 0.8051, 0.7223, 0.1785], ["B", 0.0297, 0.9933, 0.484], ["Al", 0.875, 0.4035, 0.1323], ["Al", 0.6866, 0.9048, 0.9568], ["O", 0.8475, 0.3688, 0.9998], ["B", 0.446, 0.8769, 0.3646], ["O", 0.3384, 0.3691, 0.278], ["O", 0.1534, 0.1674, 0.6275], ["O", 0.6135, 0.3675, 0.4833], ["O", 0.1261, 0.9986, 0.5339], ["O", 0.328, 0.185, 0.2165], ["O", 0.8506, 0.8978, 0.1373], ["O", 0.5592, 0.9179, 0.904], ["O", 0.3552, 0.9148, 0.4233], ["B", 0.6646, 0.6183, 0.8783], ["B", 0.1185, 0.9089, 0.9324], ["O", 0.3506, 0.5168, 0.6712], ["B", 0.3736, 0.7586, 0.6094], ["B", 0.2939, 0.0822, 0.1999], ["B", 0.8722, 0.0948, 0.4059], ["B", 0.7128, 0.3706, 0.5397], ["B", 0.8262, 0.0479, 0.7089]]}, "run_times": ["r²SCAN and HSE06 on the channel's crystal in our DFT code (8 atoms): 44 s on 16 vCPUs (Intel Xeon).", "melt, quench and vibrations of the glass with PET-MAD, 6 runs (130 atoms): 1,109 to 1,446 s each on 4 vCPUs (Intel Xeon).", "r²SCAN relaxation of the glass in our DFT code, 6 runs (130 atoms): 233 to 2,054 s each on 16 vCPUs (AMD EPYC, Intel Xeon).", "levels of the glass in our DFT code, once with HSE06 and twice with dielectric-dependent PBE0, 6 runs (130 atoms): 219 to 491 s each on 16 vCPUs (AMD EPYC, Intel Xeon).", "melt and quench of the insulator on the channel with PET-MAD, 10 runs (264 atoms): 1,497 to 3,263 s each on 16 vCPUs (AMD EPYC).", "r²SCAN relaxation of the stack in our DFT code, 10 runs (264 atoms): 320 to 585 s each on 16 vCPUs (AMD EPYC, Intel Xeon)."]}